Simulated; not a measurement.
{"formula": "C10H18CoN2O8", "space_group": "P2_1/c", "property": "refractive index and optical absorption", "method": {"name": "r²SCAN+rVV10 by independent particles, moved to HSE06's gap, without excitons, local fields, phonons or spin–orbit coupling", "program": "dft", "known_error": "We have no test on magnets, and in our tests on 54 other crystals with direct gaps over 1.2 eV, it missed the refractive index measured below the gap by 3% on average."}, "notes": ["The onsets share the error of HSE06's gap. In our tests on 44 magnetic insulators of 3d metals, HSE06 missed the measured gap, mostly an edge of absorption, by 0.7 eV on average, and was usually too wide.", "Coordinates of k are in the reciprocal axes of the conventional cell.", "The remaining notes are on the crystal's structure and ground state.", "Without a U, the gap in r²SCAN+rVV10 of a compound with moments on an open d shell can be several times too narrow.", "r²SCAN+rVV10 can choose the wrong magnetic order, or give one to a crystal that really has none."], "caution": "Some of these results are doubtful; see the notes after them.", "values": {"refractive_index_at_long_wavelengths": 1.6, "electronic_permittivity": 2.57, "refractive_index_at_589_nm": 1.62, "refractive_index_at_589_nm_by_polarisation": {"at 46° from a": 1.52, "at 21° from c": 1.67, "along b": 1.68}, "birefringence_at_long_wavelengths": 0.15, "birefringence_at_589_nm": 0.161, "abbe_number": 41, "onset_of_direct_absorption_at_1_per_μm_eV": 4.33, "onset_above_band_gap_eV": 0.33, "onset_of_direct_absorption_at_10_per_μm_eV": 5.28, "direct_absorption_at_589_nm_per_μm": 0, "efficiency_of_an_ideal_solar_cell_0.5_μm_thick_by_direct_absorption_percent": 0.0}, "structure": {"cell": {"a": 8.293, "b": 11.827, "c": 7.879, "beta": 115.02}, "sites": [["N", "4e", 0.4243, 0.2163, 0.0242], ["H", "4e", 0.1181, 0.707, 0.5518], ["H", "4e", 0.1244, 0.6602, 0.7438], ["H", "4e", 0.1573, 0.2407, -0.065], ["H", "4e", 0.3249, 0.1244, 0.4153], ["H", "4e", 0.3128, 0.6835, 0.29], ["H", "4e", 0.3751, 0.6272, 0.5168], ["H", "4e", 0.4547, 0.5627, 0.3634], ["H", "4e", 0.47, 0.6613, 0.0904], ["H", "4e", 0.5285, 0.123, 0.6256], ["Co", "2a", 0, 0, 0], ["C", "4e", 0.007, 0.0354, 0.3823], ["C", "4e", 0.0352, 0.578, 0.9662], ["C", "4e", 0.2632, 0.177, -0.0103], ["C", "4e", 0.4205, 0.6428, 0.4075], ["C", "4e", 0.4526, 0.1657, 0.4923], ["O", "4e", 0.0168, 0.0808, 0.2437], ["O", "4e", 0.079, 0.6722, 0.9261], ["O", "4e", 0.1468, 0.6396, 0.6335], ["O", "4e", 0.233, 0.0767, 0.0146]], "relaxed_in": "r²SCAN+rVV10", "starting_structure": "a measured one from the Crystallography Open Database"}, "ground_state": {"method": "r²SCAN+rVV10", "program": "dft", "energy_above_hull_meV_per_atom": 185, "magnetic_order": "ferromagnetic", "kind_of_order_is_decided_in_this_method": false}, "notes_on_the_results": {"notes": ["Every transition is moved up by 2.53 eV, which makes the least direct gap 4.33 eV, as in HSE06. The band gap in HSE06 is 4.00 eV, and without a phonon or the flip of a spin nothing is absorbed between the two.", "The transition across r²SCAN+rVV10's least direct gap, at the zone-boundary point k = (0.5, 0, 0), is forbidden or nearly so: its Kane energy 2|p|²/m is under 0.01 eV. The first transition at that point whose mean Kane energy is 1 eV or more lies 2.14 eV higher.", "Some polarisation reaches 1 per μm at 4.33 eV, but from 4.44 to 5.21 eV none does, and only at 5.88 eV do they all. The first polarisation lies along c and the last nearly perpendicular to the bc plane, 87° apart. In between, the strongest absorption falls back to 0.00 per μm, at 4.64 eV.", "Up to 11 eV, the mean ε₂, smoothed by 0.1 eV, has 6 peaks, of which the lowest in energy and the most prominent are 0.82 at 5.4 eV, 5.3 at 6.5 eV, 2.3 at 8.2 eV and 2.4 at 9.8 eV.", "The shift exceeds the gap that it corrects, so the strength of the absorption near the edge is uncertain. Where that absorption is strong, the index is uncertain too, even at long wavelengths. In a magnet one shift for all transitions is crude, and those within an ion's own shell, which colour many such crystals, are missing. Local fields would lower the index and the absorption most for light polarised perpendicular to its chains.", "A weaker band lies below the main absorption, and the onset at 1 per μm may be either's.", "The remaining notes are on the crystal's structure and ground state.", "The crystal's relaxation moved far from the starting structure.", "Its volume ends 6% smaller than in the measured structure from which it began. The calculation leaves out thermal and zero-point expansion.", "The magnetic order is undecided, since the lowest states are too close to rank with confidence. The spins lie 7.1 Å or more apart and hardly couple, so they would be paramagnetic at all but the lowest temperatures."]}, "run_times": {"this_property": ["HSE06 single point with band energies (78 atoms, 12 k-points, bands at 7 k-points, spin-polarised): 1.7 min on 32 vCPUs (AMD EPYC).", "r²SCAN+rVV10 single point with independent-particle optics (78 atoms, 60 k-points, 30-point k-mesh for the optics, 323 bands, k·p interpolation between the k-points, spin-polarised): 2.8 min on 16 vCPUs (AMD EPYC).", "r²SCAN+rVV10 single point with independent-particle optics, with its SCF unconverged, 2 runs (78 atoms, 60 k-points, 1 k-point for the optics, 109 empty bands, spin-polarised): 8.4 to 17 min each on 16 vCPUs (AMD EPYC).", "r²SCAN+rVV10 single point with independent-particle optics (78 atoms, 60 k-points, 1 k-point for the optics, 109 empty bands, spin-polarised): 6.7 min on 32 vCPUs (AMD EPYC).", "Together these used 12 vCPU-hours."]}}